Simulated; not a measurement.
{"formula": "Sr5Al9", "space_group": "R-3m", "property": "Bader charges", "method": {"name": "r²SCAN, with Bader's analysis of the density", "program": "our DFT code", "known_error": "In our tests on over 100 crystals, our DFT code's and VASP's mean charges of an element differed by 0.01 e in the median, and by about 0.3 e at most, in perchlorates, where our DFT code's match a calculation with all the electrons."}, "notes": ["Sites are numbered by element in the order of the structure's list, and are given only where an element's atoms differ by 0.05 e or more.", "A Bader charge is not an oxidation state: in a salt it's usually smaller, and in an alloy it also counts how the atoms share the space.", "Our own script averages the atoms' charges, and gives any maximum of the density on a bond between two like atoms of a non-metal or metalloid to those atoms.", "Electrons between the atoms, as in an electride, count as an atom's unless the density has a maximum there."], "values": {"mean_charges_e": {"Sr": 1.24, "Al": -0.69}, "charges_of_unlike_sites_e": {"Sr1": 1.31, "Sr2": 1.21, "Sr3": 1.23, "Al1": -0.5, "Al2": -1.05, "Al3": -0.6}, "mean_basin_volumes_Å3": {"Sr": 20.8, "Al": 27.7}}, "structure": {"cell": {"a": 5.861, "c": 35.613}, "sites": [["Sr", "3a", 0, 0, 0], ["Sr", "6c", 0, 0, 0.1832], ["Sr", "6c", 0, 0, 0.283], ["Al", "3b", 0, 0, 0.5], ["Al", "6c", 0, 0, 0.3764], ["Al", "18h", 0.1631, 0.8369, 0.1011]], "relaxed_in": "r²SCAN", "starting_structure": "a measured one from the Crystallography Open Database"}, "ground_state": {"method": "r²SCAN", "program": "our DFT code", "energy_above_hull_meV_per_atom": 0, "magnetic_order": "none"}, "run_times": {"this_property": ["Our DFT code, r²SCAN single point with Bader charges (14 atoms, 338 k-points): 15 s on 16 vCPUs (Intel Xeon)."]}}